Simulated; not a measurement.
{"formula": "Cs4TiS4", "space_group": "P4_2/nmc", "property": "spin–orbit splittings at the band edges", "method": {"name": "r²SCAN with spin–orbit coupling", "program": "dft", "known_error": "In our tests on 11 semiconductors with no atom heavier than tellurium, r²SCAN's split-off energies were typically 5% under the measured ones (in Carrier and Wei, arXiv:cond-mat/0403409), while its gaps are usually too narrow, and its spin splittings have had only one test against measurement (Sakano et al., arXiv:1205.3005)."}, "notes": ["The bands, and so the gap, were made self-consistent with spin–orbit coupling, with no atom moved.", "The crystal has an inversion, which with time reversal keeps every level twofold, so no band's spins are split.", "The remaining notes are on the crystal's structure and ground state.", "The gap in r²SCAN+rVV10 is typically 20 to 30% too narrow, by our tests."], "structure": {"origin_choice": 2, "cell": {"a": 9.482, "c": 7.297}, "sites": [["Cs", "8g", 0.25, 0.033, 0.6075], ["Ti", "2a", 0.75, 0.25, 0.75], ["S", "8g", 0.25, 0.5519, 0.0746]], "relaxed_in": "r²SCAN+rVV10", "starting_structure": "a calculated one from the Alexandria database"}, "values": {"r²SCAN_gap_without_the_coupling_eV": 2.92, "r²SCAN_gap_with_the_coupling_eV": 2.88, "valence_top_at": "Γ", "conduction_bottom_at": "M", "valence_spin_splitting_meV": 0, "valence_spin_splitting_coefficient_α_eV_Å": 0, "conduction_spin_splitting_meV": 0, "conduction_spin_splitting_coefficient_α_eV_Å": 0}, "ground_state": {"method": "r²SCAN+rVV10", "program": "dft", "energy_above_hull_meV_per_atom": 0, "magnetic_order": "none"}, "notes_on_the_results": {"notes": ["Without the coupling, neither edge is a threefold level that lies clear of the other bands, so no split-off energy is given."]}, "run_times": {"this_property": ["r²SCAN single point, 2 runs (18 atoms): 14 s (16 k-points) and 32 s (72 k-points) on 4 vCPUs (Intel Xeon).", "r²SCAN single point with band energies, 2 runs (18 atoms, 16 k-points): 6 s (bands at 32 k-points) and 11 s (bands at 19 k-points) on 16 vCPUs.", "r²SCAN+SOC single point with band energies (18 atoms, 16 k-points, with a search for the band edges over many further k-points): 17 s on 16 vCPUs (AMD EPYC).", "Together these used 12 vCPU-minutes."]}}